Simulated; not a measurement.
{"formula": "CaMoB4", "space_group": "P6/mmm", "property": "plasma frequency and Fermi velocity", "method": {"name": "r²SCAN", "program": "The DFT code and BoltzTraP2 26.3.1", "known_error": "In our tests on 28 metals, its plasma frequencies missed the measured ones by 13% in the median and were mostly too high, most of all in the magnets Fe and FeSn, at 1.7 and 2.6 times the measured."}, "notes": ["BoltzTraP2 interpolated the bands from 4303 irreducible k-points. The sums over the Fermi surface are at 300 K, without spin–orbit coupling. The plasma frequency is Drude's, unscreened. All electrons are taken to have one mean free path λ, which isn't calculated. Correlations that make electrons heavier are left out."], "structure": {"cell": {"a": 3.063, "c": 7.4}, "sites": [["Ca", "1a", 0, 0, 0], ["Mo", "1b", 0, 0, 0.5], ["B", "4h", "1/3", "2/3", 0.278]], "relaxed_in": "r²SCAN", "starting_structure": "a calculated one from the Open Quantum Materials Database"}, "values": {"plasma_frequency_eV": 4.63, "rms_fermi_velocity_1e5_m_per_s": 6.49, "resistivity_times_mean_free_path_1e-16_ohm_m2": 15.2, "lowest_plasma_frequency_eV": 2.58, "highest_plasma_frequency_eV": 5.37, "resistivity_times_mean_free_path_along_best_axis_1e-16_ohm_m2": 11.5, "resistivity_times_mean_free_path_along_worst_axis_1e-16_ohm_m2": 42.3}, "ground_state": {"method": "r²SCAN", "program": "dft", "energy_above_hull_meV_per_atom": 75, "magnetic_order": "none"}, "notes_on_the_results": {"notes": ["The plasma frequency is 5.37 eV in the ab plane and 2.58 along c, with a root mean square of 4.63. On their own k-mesh, these sums have 0.20 states per eV and atom at the Fermi level.", "The resistivity times λ is 11.5 × 10⁻¹⁶ Ω m² in the ab plane and 42.3 along c, with a harmonic mean of 15.2."]}, "run_times": {"this_property": ["r²SCAN single point with band energies, 6 runs (6 atoms, 1,014 k-points): from 8 s (bands at 108 k-points) to 11 s (bands at 320 k-points) on 4 vCPUs, summing to 58 s.", "r²SCAN single point with band energies, 4 runs (6 atoms, 1,014 k-points): from 6 s (bands at 637 k-points) to 9 s (bands at 2,152 k-points) on 16 vCPUs, summing to 30 s.", "BoltzTraP2, band interpolation and Boltzmann transport, 4 runs (6 atoms, 2 bands): from 5 s (108 irreducible k-points) to 26 s (1,690 irreducible k-points) on 4 vCPUs (AMD EPYC), summing to 44 s.", "BoltzTraP2, band interpolation and Boltzmann transport (6 atoms, 2 bands, 4,303 irreducible k-points): 1.7 min on 32 vCPUs (AMD EPYC).", "Together these used 70 vCPU-minutes."]}}